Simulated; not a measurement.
{"material": "amorphous Al₆₀Ti₂₀Sr₁₃Hf₇ oxide", "family": "amorphous high-κ oxides", "design": {"base": "Al", "second": "Sr", "second_percent": 13, "third": "Hf", "third_percent": 7, "fourth": "Ti", "fourth_percent": 20, "nitrogen": 0}, "nominal_atomic_percent": {"Al": 23.35, "Hf": 2.72, "O": 61.09, "Sr": 5.06, "Ti": 7.78}, "method": "One cell of this glass, which learned potentials quenched from the melt and DFT then relaxed. One cell's values scatter about the glass's. Springs kept the hot anions from pairing. So fast a quench leaves more disorder than a real glass has, and the composition may really crystallise or unmix. VASP then calculated the cells in r²SCAN+rVV10 at one k-point, without spin. A cell counts as relaxed if no force is over 0.15 eV/Å. A learned potential proposes how the ions follow a strain or a field, and directions in which it slides are pinned. That can leave one cell's modulus a fifth too high. The moduli are Voigt's averages, an upper bound. Neighbours are counted within 1.32 times the cation's usual distance to its three nearest anions, and their means are over the cations. The mean bond length averages each kind of bond's median. The formation energy is from the elements' crystals and molecules, whose runs had their own cutoff and k-meshes, with no correction. The electrons' responses are plain r²SCAN's. The spectrum is of independent electrons on a finer mesh, with the empty bands raised by HSE06's shift. Tauc's line is fitted where α is 30,000 to 200,000 per cm, and no gap is given where it ends well below the cells' lowest transitions. The index is at 633 nm, from ε∞ in a finite field, with that spectrum's dispersion.", "check_against_measurements": {"summary": "Against measurements on dense films and bulk glasses of oxides and oxynitrides, this method's mean error, and its root-mean-square error in a change, were: density 1% low and 5% (45 cases); Young's modulus 18% low and 21% (29 cases); index 1% high and 3% (34 cases); dielectric constant κ 3% low and 37% (76 cases); Tauc gap 13% low and 23% (31 cases, and 1 with no value). Over amorphous materials of all sorts, they were 1% high and 2% for 50 bond lengths, and 1% high and 13% for 53 coordination numbers. No formation energy or thermal conductivity was compared.", "properties": {"density": {"bar": "met", "least_change_taken_as_resolved": "12%"}, "Young's modulus": {"bar": "missed, with an error in a change of 21% (23% among films), against a bar of 11% and 64% for predicting no change", "least_change_taken_as_resolved": "26%"}, "refractive index": {"bar": "missed, with an error in a change of 4.1% among films, against a bar of 3.5% and 19% for predicting no change", "least_change_taken_as_resolved": "7%"}, "dielectric constant κ": {"bar": "missed, with an error in a change of 37% (45% among films), against a bar of 15% and 90% for predicting no change", "least_change_taken_as_resolved": "57%"}, "Tauc gap": {"bar": "missed, with an error in a change of 23%, against a bar of 9% and 39% for predicting no change", "least_change_taken_as_resolved": "26%"}, "mean bond length": {"bar": "missed, with an error in a change of 2.7% among films, against a bar of 2% and 22% for predicting no change", "least_change_taken_as_resolved": "4%"}, "mean coordination number": {"bar": "missed, with an error in a change of 13% (15% among films), against a bar of 10% and 69% for predicting no change", "least_change_taken_as_resolved": "17%"}}}, "atoms_in_the_cell": {"Al": 24, "Hf": 3, "O": 63, "Sr": 5, "Ti": 8}, "density_g_per_cm3": 4.093, "mean_coordination": 5.15, "mean_bond_length_angstrom": 2.004, "formation_energy_ev_per_atom": -3.302, "static_dielectric_constant": 13.837, "refractive_index": 1.872, "tauc_gap_ev": 4.415, "electronic_dielectric_constant": 3.401, "hse06_gap_between_levels_at_gamma_ev": 4.278, "failures": ["It gave no elastic constants. They came out unstable, which this method's noise can cause."], "structure_from_the_learned_potential": {"cubic_cell_side_angstrom": 10.74, "positions_angstrom": {"Al": [[10.479, 2.136, 1.299], [2.731, 2.245, 10.567], [0.972, 10.338, 2.597], [0.086, 5.394, 7.541], [10.562, 4.898, 4.443], [9.177, 1.63, 6.705], [9.235, 2.603, 3.785], [0.637, 8.255, 7.824], [0.688, 1.0, 5.112], [3.298, 8.168, 2.791], [1.823, 3.101, 2.729], [2.838, 5.456, 3.78], [7.938, 7.155, 0.025], [5.577, 8.578, 4.418], [4.935, 3.88, 9.262], [5.284, 5.867, 5.378], [0.569, 7.237, 2.571], [10.455, 9.138, 4.986], [10.707, 6.207, 10.434], [0.123, 2.626, 8.928], [7.77, 4.186, 6.008], [6.617, 6.429, 8.102], [5.268, 7.839, 1.093], [2.823, 9.205, 6.2]], "Hf": [[5.521, 0.427, 10.447], [7.914, 9.558, 8.2], [2.862, 3.532, 6.203]], "O": [[10.538, 0.232, 1.425], [1.148, 9.734, 8.626], [3.341, 10.54, 7.261], [5.139, 9.194, 0.023], [4.379, 2.521, 5.282], [6.2, 5.091, 9.185], [7.74, 1.589, 4.218], [3.576, 2.837, 2.942], [3.609, 7.137, 1.214], [2.527, 9.619, 2.142], [3.279, 6.382, 9.388], [7.557, 0.738, 0.369], [1.576, 2.289, 1.131], [8.827, 4.215, 4.528], [0.034, 3.141, 2.912], [5.46, 0.907, 1.736], [2.27, 4.837, 2.125], [8.735, 8.483, 4.544], [0.318, 8.834, 3.322], [3.658, 3.829, 10.562], [1.837, 1.786, 6.279], [8.712, 8.436, 0.958], [1.254, 9.977, 5.745], [4.643, 5.341, 3.458], [8.222, 0.126, 6.614], [0.089, 6.813, 8.706], [9.209, 9.938, 9.632], [4.053, 4.028, 7.74], [7.916, 10.399, 2.619], [9.046, 5.794, 0.031], [10.055, 8.443, 6.659], [10.51, 1.266, 7.804], [10.09, 4.02, 8.244], [6.416, 7.059, 4.688], [3.529, 0.712, 10.383], [3.823, 8.786, 4.835], [10.271, 5.893, 5.939], [2.26, 7.772, 7.123], [5.716, 2.317, 9.42], [10.032, 2.418, 10.401], [8.784, 2.374, 2.002], [5.066, 8.526, 2.732], [6.309, 10.474, 8.665], [10.215, 6.054, 3.18], [9.946, 0.024, 4.568], [3.52, 5.501, 5.541], [6.426, 3.235, 2.582], [1.841, 2.119, 9.002], [7.343, 8.187, 6.82], [1.527, 1.003, 3.565], [1.156, 4.904, 10.406], [7.893, 2.79, 7.041], [0.83, 7.261, 0.823], [7.45, 7.63, 9.154], [10.154, 2.274, 5.346], [1.768, 4.968, 7.341], [2.141, 7.046, 3.501], [1.6, 4.246, 4.512], [6.558, 6.728, 0.99], [6.198, 10.143, 4.849], [7.808, 5.709, 6.912], [6.209, 4.363, 5.235], [5.109, 6.573, 7.112]], "Sr": [[7.657, 5.606, 2.773], [2.702, 9.025, 10.452], [5.825, 1.317, 6.912], [3.962, 0.478, 3.539], [8.026, 3.548, 9.744]], "Ti": [[8.55, 7.297, 5.927], [3.282, 6.121, 7.647], [8.002, 10.471, 4.436], [2.683, 5.424, 0.402], [8.942, 10.168, 0.677], [1.744, 0.572, 7.842], [7.155, 1.399, 2.189], [5.077, 3.548, 3.706]]}}, "structure_relaxed_by_dft": {"cubic_cell_side_angstrom": 10.691, "positions_angstrom": {"Al": [[10.44, 2.14, 1.296], [2.736, 2.267, 10.525], [0.968, 10.303, 2.594], [0.054, 5.407, 7.469], [10.512, 4.837, 4.375], [9.168, 1.619, 6.737], [9.182, 2.552, 3.791], [0.611, 8.247, 7.786], [0.704, 0.968, 5.106], [3.299, 8.138, 2.843], [1.824, 3.046, 2.75], [2.819, 5.421, 3.777], [7.908, 7.119, 0.033], [5.587, 8.509, 4.409], [4.908, 3.898, 9.232], [5.259, 5.815, 5.365], [0.572, 7.182, 2.531], [10.396, 9.076, 4.919], [10.652, 6.141, 10.363], [0.151, 2.702, 8.908], [7.739, 4.145, 6.002], [6.597, 6.43, 8.059], [5.242, 7.797, 1.1], [2.806, 9.145, 6.165]], "Hf": [[5.471, 0.42, 10.367], [7.908, 9.502, 8.148], [2.823, 3.506, 6.206]], "O": [[10.497, 0.243, 1.414], [1.148, 9.713, 8.595], [3.336, 10.488, 7.208], [5.108, 9.143, 0.016], [4.317, 2.507, 5.256], [6.177, 5.098, 9.153], [7.66, 1.588, 4.214], [3.592, 2.818, 2.9], [3.591, 7.098, 1.257], [2.53, 9.587, 2.166], [3.233, 6.378, 9.371], [7.501, 0.751, 0.336], [1.58, 2.269, 1.134], [8.776, 4.169, 4.518], [0.021, 3.153, 2.92], [5.396, 0.928, 1.696], [2.251, 4.797, 2.133], [8.674, 8.456, 4.501], [0.286, 8.777, 3.247], [3.663, 3.839, 10.547], [1.836, 1.74, 6.289], [8.703, 8.394, 0.953], [1.253, 9.887, 5.634], [4.629, 5.321, 3.464], [8.234, 0.114, 6.568], [0.054, 6.801, 8.658], [9.188, 9.928, 9.584], [4.016, 4.072, 7.727], [7.854, 10.359, 2.58], [8.998, 5.743, 0.057], [9.976, 8.427, 6.619], [10.504, 1.288, 7.833], [10.008, 4.044, 8.193], [6.432, 6.98, 4.667], [3.454, 0.692, 10.221], [3.817, 8.686, 4.805], [10.216, 5.884, 5.854], [2.221, 7.739, 7.097], [5.651, 2.311, 9.363], [9.992, 2.447, 10.361], [8.752, 2.33, 2.009], [5.076, 8.497, 2.728], [6.305, 10.429, 8.611], [10.164, 5.994, 3.113], [9.909, 0.028, 4.47], [3.494, 5.472, 5.531], [6.412, 3.244, 2.54], [1.872, 2.246, 8.948], [7.263, 8.126, 6.789], [1.534, 1.046, 3.546], [1.144, 4.837, 10.338], [7.866, 2.761, 7.051], [0.877, 7.175, 0.786], [7.445, 7.614, 9.12], [10.113, 2.234, 5.353], [1.733, 4.962, 7.306], [2.114, 7.007, 3.5], [1.605, 4.19, 4.513], [6.531, 6.69, 0.99], [6.173, 10.084, 4.856], [7.786, 5.674, 6.893], [6.168, 4.301, 5.256], [5.083, 6.558, 7.079]], "Sr": [[7.668, 5.533, 2.705], [2.671, 8.938, 10.409], [5.802, 1.329, 6.867], [3.967, 0.476, 3.548], [7.971, 3.513, 9.698]], "Ti": [[8.471, 7.253, 5.873], [3.258, 6.092, 7.625], [7.961, 10.432, 4.408], [2.648, 5.424, 0.42], [8.901, 10.135, 0.672], [1.797, 0.612, 7.903], [7.102, 1.403, 2.148], [5.065, 3.532, 3.684]]}}, "run_times": ["melt and quench on the learned potential PET-MAD-S 1.6 (with VASP's single points, to correct its pressure), 6 runs (100 to 105 atoms): 5,752 to 9,079 s each on 4 vCPUs (AMD EPYC).", "r²SCAN+rVV10 relaxation in VASP, 6 runs (100 to 105 atoms): 389 to 7,884 s each on 16 vCPUs (AMD EPYC, Intel Xeon).", "r²SCAN response to a field in VASP, 4 runs (100 to 103 atoms): 958 to 1,653 s each on 16 vCPUs (AMD EPYC, Intel Xeon).", "r²SCAN+rVV10 force constants in VASP, 4 runs (100 to 103 atoms): 720 to 1,220 s each on 16 vCPUs (AMD EPYC, Intel Xeon).", "r²SCAN+rVV10 elastic constants in VASP, 5 runs (100 to 105 atoms): 732 to 1,157 s each on 16 vCPUs (AMD EPYC, Intel Xeon).", "HSE06 levels in VASP, 4 runs (100 to 103 atoms): 178 to 269 s each on 16 vCPUs (AMD EPYC, Intel Xeon).", "r²SCAN optical spectrum in VASP, 4 runs (100 to 103 atoms): 573 to 994 s each on 16 vCPUs (AMD EPYC).", "r²SCAN+rVV10 elastic constants in VASP, with no result: 1,267 s on 16 vCPUs (AMD EPYC)."]}